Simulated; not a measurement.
{"formula": "C7H9N", "space_group": "P4_3", "property": "relaxed structure and formation energy", "method": {"name": "r²SCAN+rVV10", "program": "dft", "known_error": "On molecular and organic crystals with hydrogen in our tests, none with a Hubbard U, it put 14 formation energies 0.1 eV per atom below their measured enthalpies, and made volumes 5% too small, on average. Its competing phases and elements may have used any of our builds. Put on one zero, their energies agreed within 0.13 meV per atom in nine of ten, but about one magnetic run in fifty ended in another state."}, "notes": ["The hull is built from a list of measured and predicted phases of these elements, in the same method. Most of those were relaxed by a learned potential and then loosely by DFT, which in a few left the potential's cell as it was.", "The formation energy leaves out zero-point energy, which matters with so much hydrogen, and in our tests those of compounds rich in N–H bonds lay 0.06 to 0.19 eV per atom below their measured enthalpies.", "The cohesive energy is relative to free atoms, and not to free molecules.", "An organic compound can lie far above the hull and still keep, since its bonds change only over high barriers.", "The groups are judged by their atoms' distances, and leave out bonds to metals.", "A label such as C1 counts that element's sites, in the structure's order.", "The formation energy is relative to graphite, H₂ molecules and N₂ molecules.", "Our list of phases has no other structure of this formula, so none was compared.", "In a crystal of molecules, the gap in r²SCAN+rVV10 was typically 35 to 45% narrower than by G₀W₀ in our tests."], "values": {"formation_energy_eV_per_atom": -0.07, "energy_above_hull_meV_per_atom": 129, "cohesive_energy_eV_per_atom": 4.76, "band_gap_eV": 3.99, "gap_is_direct": true, "least_direct_gap_eV": 3.99, "density_g_per_cm3": 1.25, "volume_Å3_per_atom": 8.38, "magnetic_order": "none", "covalent_groups_of_non_metals_per_formula_unit": {"C7H9N": 1}, "dimensions_of_bonding": 0, "is_polar": true, "nearest_neighbours_Å": {"H–N": 1.02, "C–H": 1.08, "C–C": 1.39}, "neighbours": {"C1": "2 H at 1.10 Å (105° apart), 1 N at 1.46 Å and 1 C at 1.51 Å (N–C–C 117°)", "C2": "3 C (1 at 1.39, 1 at 1.40 and 1 at 1.51 Å)", "C3, C4, C5, C6 and C7": "1 H at 1.08 to 1.09 Å and 2 C at 1.39 to 1.40 Å (C–C–C 119 to 121°)", "H1": "1 N at 1.03 Å, facing 1 N at 2.04 Å (N–H···N 167°)", "H2, H3, H4, H6, H7, H8 and H9": "1 C at 1.08 to 1.10 Å", "H5": "1 N at 1.02 Å", "N": "2 H at 1.02 and 1.03 Å (107° apart) and 1 C at 1.46 Å"}, "lowest_mixture_of_other_formulas": [{"formula": "CH4", "space_group": "I-43m", "share_of_atoms": 0.441, "formation_energy_eV_per_atom": -0.258, "structure_is_from": "the Materials Project"}, {"formula": "C", "share_of_atoms": 0.324}, {"formula": "NH3", "space_group": "P2_13", "share_of_atoms": 0.235, "formation_energy_eV_per_atom": -0.365, "structure_is_from": "the Materials Project"}], "energy_above_that_mixture_meV_per_atom": 129}, "structure": {"cell": {"a": 10.331, "c": 5.338}, "sites": [["C", "4a", 0.0035, 0.2241, 0.0085], ["C", "4a", 0.0984, 0.3356, 0], ["C", "4a", 0.0964, 0.4207, 0.7973], ["C", "4a", 0.1828, 0.5237, 0.7839], ["C", "4a", 0.189, 0.356, 0.1899], ["C", "4a", 0.2715, 0.5447, 0.9759], ["C", "4a", 0.2744, 0.4599, 0.1785], ["H", "4a", 0.0325, 0.146, 0.3604], ["H", "4a", 0.0255, 0.4076, 0.6492], ["H", "4a", 0.0471, 0.1399, 0.9157], ["H", "4a", 0.0804, 0.7498, 0.393], ["H", "4a", 0.0793, 0.7408, 0.8494], ["H", "4a", 0.1809, 0.5871, 0.6221], ["H", "4a", 0.1908, 0.2915, 0.3505], ["H", "4a", 0.3377, 0.6262, 0.969], ["H", "4a", 0.3434, 0.4755, 0.3287], ["N", "4a", 0.0419, 0.8174, 0.7548]], "relaxed_in": "r²SCAN+rVV10", "before_relaxation": {"source": "a measured one from the Crystallography Open Database", "space_group": "P4_3", "cell": {"a": 10.623, "c": 5.503}, "sites": [["C", "4a", 0.01, 0.2307, 0], ["C", "4a", 0.1017, 0.3396, 0.0018], ["C", "4a", 0.1026, 0.424, 0.8088], ["C", "4a", 0.1862, 0.5233, 0.8031], ["C", "4a", 0.1872, 0.3579, 0.1891], ["C", "4a", 0.2692, 0.5422, 0.9915], ["C", "4a", 0.2696, 0.4585, 0.1847], ["H", "4a", 0.033, 0.153, 0.3202], ["H", "4a", 0.0453, 0.4133, 0.6802], ["H", "4a", 0.0502, 0.1602, 0.9154], ["H", "4a", 0.0632, 0.7441, 0.4031], ["H", "4a", 0.072, 0.751, 0.8162], ["H", "4a", 0.1865, 0.5784, 0.6696], ["H", "4a", 0.1889, 0.3014, 0.3205], ["H", "4a", 0.325, 0.6109, 0.9892], ["H", "4a", 0.3264, 0.4703, 0.3138], ["N", "4a", 0.0359, 0.8155, 0.7333]]}}, "measured": ["Measured at 150 K: a = 10.623 Å and c = 5.503 Å (Nayak et al., CrystEngComm, 2010; COD 7238219). The relaxed volume is 8.3% smaller. In the measured cell, the relaxed fractional coordinates put every atom but H within 0.15 Å of its measured place, and every H within 0.27 Å. A measured place of H is often rough, above all where it was found with X-rays, which hardly see H and put it too near the atom that it is bonded to."], "notes_on_the_results": {"notes": ["DFT reaches this structure both by itself and after a learned potential has taken the relaxation's first steps. No distortion of lower symmetry was looked for, except any that an order of spins or orbitals brings, so the crystal may be unstable against one.", "Its volume ends 8% smaller than in the measured structure from which it began. The calculation leaves out thermal and zero-point expansion.", "The strongest bonds, judged by their lengths, form separate C₇H₉N groups, and the shortest contact between those is H–N at 2.04 Å. Between atoms other than H it is N–N at 3.04 Å.", "No moments survive from a start with parallel spins.", "The band gap is direct, at M."]}, "run_times": {"relaxation_and_ground_state": ["The learned potential PET-MAD, first guess at the structure, which DFT may not use (68 atoms): 30 s on 4 vCPUs (AMD EPYC).", "r²SCAN+rVV10 single point, 2 runs (68 atoms, 16 k-points, spin-polarised): 7 to 14 s each on 16 vCPUs.", "r²SCAN+rVV10 relaxation, 4 runs (68 atoms): from 13 s (16 k-points, 11 steps) to 22 s (72 k-points, 2 steps) on 16 vCPUs, summing to 75 s.", "r²SCAN+rVV10 single point with band energies, 2 runs (68 atoms, 24 k-points): 12 s (bands at 19 k-points) and 13 s (bands at 40 k-points) on 16 vCPUs.", "Together these used 34 vCPU-minutes."]}}